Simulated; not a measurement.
{"formula": "K2TeSe4", "space_group": "C2/m", "property": "refractive index and optical absorption", "method": {"name": "r²SCAN+rVV10 by independent particles, moved to HSE06's gap, without excitons, local fields, phonons or spin–orbit coupling", "program": "dft", "known_error": "In our tests on 54 crystals with direct gaps over 1.2 eV, it missed the refractive index measured below the gap by 3% on average, while Abbe numbers were about a quarter too high, and absorption near the edge was often only half the measured."}, "notes": ["If p, d or f levels of Te form a band edge, spin–orbit coupling mixes them, which can brighten a weak or forbidden transition, though not one that parity forbids, and can shrink the spread between polarisations.", "The onsets share the error of HSE06's gap. In our tests on 150 semiconductors to which it gave 1 to 4 eV, HSE06 missed the measured gap by 0.3 eV on average, and was up to about 1 eV too narrow in ionic ones.", "Coordinates of k are in the reciprocal axes of the conventional cell.", "The remaining notes are on the crystal's structure and ground state.", "Without spin–orbit coupling, a narrow gap in r²SCAN+rVV10 of a compound of Sb, Te, Hg or Tl can be too wide as well as too narrow."], "caution": "Some of these results are doubtful; see the notes after them.", "values": {"refractive_index_at_long_wavelengths": 2.87, "electronic_permittivity": 8.26, "refractive_index_at_589_nm": 3.49, "refractive_index_at_589_nm_by_polarisation": {"nearly perpendicular to the bc plane": 3.15, "along b": 3.53, "at 7° from c": 3.87}, "birefringence_at_long_wavelengths": 0.433, "birefringence_at_589_nm": 0.725, "abbe_number": null, "onset_of_direct_absorption_at_1_per_μm_eV": 1.65, "onset_above_band_gap_eV": 0.18, "onset_of_direct_absorption_at_10_per_μm_eV": 1.98, "direct_absorption_at_589_nm_per_μm": 12, "efficiency_of_an_ideal_solar_cell_0.5_μm_thick_by_direct_absorption_percent": 25.6}, "structure": {"cell": {"a": 10.521, "b": 8.358, "c": 5.242, "beta": 115.99}, "sites": [["K", "4i", 0.3216, 0, 0.6664], ["Te", "2a", 0, 0, 0], ["Se", "8j", 0.0884, 0.2444, 0.74]], "relaxed_in": "r²SCAN+rVV10", "starting_structure": "a calculated one from the Open Quantum Materials Database"}, "ground_state": {"method": "r²SCAN+rVV10", "program": "dft", "energy_above_hull_meV_per_atom": 0, "magnetic_order": "none"}, "notes_on_the_results": {"notes": ["Every transition is moved up by 0.47 eV, which makes the least direct gap 1.64 eV, as in HSE06. The band gap in HSE06 is 1.47 eV, and without phonons nothing is absorbed between the two.", "The transition across r²SCAN+rVV10's least direct gap, at a point near k = (0.75, 0.42, −0.37), is weak: its Kane energy 2|p|²/m is 0.41 eV, as a mean over polarisations. The first transition at that point whose mean Kane energy is 1 eV or more lies 0.53 eV higher.", "Some polarisation reaches 1 per μm at 1.64 eV, and at 1.88 eV all of them do, a spread of 0.24 eV. The first polarisation lies along b and the last along c, 90° apart.", "Up to 9 eV, the mean ε₂, smoothed by 0.1 eV, has peaks of 13 at 3.0 eV, 6.5 at 5.2 eV and 5.3 at 6.7 eV.", "Light of 589 nm lies above the direct gap, so the index there is the real part of a complex one, which we haven't tested and which can change fast with the wavelength. The mean index rises by 0.3297 from 656 to 486 nm, for an Abbe number of 7.5, which doesn't count, since the crystal absorbs at or near those wavelengths.", "Sunlight (AM1.5G) offers 30.1 mA/cm² above the band gap of 1.47 eV, of which a film 500 nm thick on a mirror, with no reflection at its front, absorbs 23.8 by direct transitions. With only the radiative loss of a perfect absorber with that gap, a film's efficiency would be 25.6%."]}, "run_times": {"this_property": ["HSE06 single point with band energies (7 atoms, 75 k-points, bands at 7 k-points): 41 s on 16 vCPUs (Intel Xeon).", "r²SCAN+rVV10 single point with independent-particle optics (7 atoms, 175 k-points, 86 bands, k·p interpolation between the k-points): 57 s on 4 vCPUs (Intel Xeon).", "r²SCAN+rVV10 single point with independent-particle optics (7 atoms, 175 k-points, 1 k-point for the optics, 12 empty bands): 33 s on 4 vCPUs (Intel Xeon).", "Together these used 17 vCPU-minutes."]}}